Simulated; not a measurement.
{"formula": "CuZnP", "space_group": "C2", "property": "relaxed structure and formation energy", "method": {"name": "r²SCAN", "program": "dft", "known_error": "On compounds other than oxides and halides in our tests, it missed measured formation enthalpies by 0.06 eV per atom and volumes by 1.6% on average. Its competing phases and elements may have used any of our builds. Put on one zero, their energies agreed within 0.13 meV per atom in nine of ten, but about one magnetic run in fifty ended in another state."}, "notes": ["DFT took every step of the relaxation. No distortion of lower symmetry was looked for, except any that an order of spins or orbitals brings, so the crystal may be unstable against one.", "The hull is built from a list of measured and predicted phases of these elements, in the same method. Most of those were relaxed by a learned potential and then loosely by DFT, which in a few left the potential's cell as it was.", "In our tests the cohesive energies of 22 transition metals missed by 0.4 eV per atom on average, and a compound carries its elements' errors in proportion.", "The formation energy is relative to fcc Cu, hcp Zn and black P (measured enthalpies usually start from red P or else from white P, which lies higher)."], "caution": "Some of these results are doubtful; see the notes after them.", "structure": {"cell": {"a": 6.956, "b": 4.155, "c": 6.909, "beta": 110.96}, "sites": [["Cu", "4c", 0.1323, 0, 0.4102], ["Zn", "4c", 0.105, 0.3925, 0.8569], ["P", "4c", 0.2277, 0.8659, 0.7564]], "relaxed_in": "r²SCAN", "before_relaxation": {"source": "a calculated one from the Alexandria database", "space_group": "C2", "cell": {"a": 6.976, "b": 4.252, "c": 6.914, "beta": 110.64}, "sites": [["Cu", "4c", 0.1356, 0, 0.4096], ["Zn", "4c", 0.105, 0.3926, 0.8552], ["P", "4c", 0.2253, 0.8649, 0.7565]]}}, "values": {"formation_energy_eV_per_atom": -0.139, "energy_above_hull_meV_per_atom": 70, "cohesive_energy_eV_per_atom": 3.06, "band_gap_eV": 0.0, "states_at_fermi_level_per_eV_per_atom": 0.015, "unenhanced_sommerfeld_coefficient_mJ_per_K2_per_mol_of_atoms": 0.04, "density_g_per_cm3": 5.7, "volume_Å3_per_atom": 15.54, "magnetic_order": "none", "dimensions_of_bonding": 3, "is_polar": true, "nearest_neighbours_Å": {"Cu–P": 2.31, "Zn–P": 2.35}, "neighbours": {"Cu": "4 P (3 at 2.31 to 2.42 and 1 at 3.16 Å), 3 Cu (1 at 2.56 and 2 at 2.66 Å) and 1 Zn at 2.57 Å [1 more Zn at 3.06 Å]", "Zn": "4 P at 2.35 to 2.53 Å, 1 Cu at 2.57 Å and 1 Zn at 2.85 Å [ZnP₄ tetrahedron, angles 100 to 117°]", "P": "4 Cu (3 at 2.31 to 2.42 and 1 at 3.16 Å) and 4 Zn at 2.35 to 2.53 Å [distorted PCu₄Zn₄ cube]"}, "lowest_mixture_of_other_formulas": [{"formula": "Cu3Zn", "space_group": "Pm-3m", "share_of_atoms": 0.444, "formation_energy_eV_per_atom": -0.076, "structure_is_by_analogy": true}, {"formula": "ZnP2", "space_group": "P4_32_12", "share_of_atoms": 0.417, "formation_energy_eV_per_atom": -0.331, "structure_is_from": "the Materials Project"}, {"formula": "Zn3P2", "space_group": "P4_2/nmc", "share_of_atoms": 0.139, "formation_energy_eV_per_atom": -0.277, "structure_is_from": "the Materials Project"}], "energy_above_that_mixture_meV_per_atom": 70, "lower_form_from_a_second_start": {"space_group": "R-3m", "cell": {"a": 3.999, "c": 19.362}, "sites": [["Cu", "6c", 0, 0, 0.1284], ["Zn", "6c", 0, 0, 0.3797], ["P", "6c", 0, 0, 0.2497]]}}, "notes_on_the_results": {"notes": ["The states at the Fermi level are averaged over about 0.1 eV. The mesh of k-points doesn't resolve so few, so they and the Sommerfeld coefficient are only rough.", "Through its 4 P, Cu shares edges with 3 Cu and 3 Zn, and corners with 6 Cu (Cu–P–Cu 92 to 118°) and 10 Zn. Through its 4 P, Zn shares edges with 3 Cu and 3 Zn, and corners with 10 Cu and 6 Zn (Zn–P–Zn 108 to 117°).", "Started from a learned potential's guess instead, DFT relaxes the crystal into another form, with space group R-3m and 14.89 Å³ per atom, which is 4 meV per atom lower.", "Neighbours in that form: Cu has 4 P (1 at 2.35 and 3 at 2.47 Å), 3 Cu at 2.74 Å and 3 Zn at 2.80 Å [CuP₄ tetrahedron]. Zn has 4 P (3 at 2.42 and 1 at 2.52 Å), 3 Cu at 2.80 Å and 3 Zn at 2.93 Å [ZnP₄ tetrahedron]. P has 4 Cu (1 at 2.35 and 3 at 2.47 Å) and 4 Zn (3 at 2.42 and 1 at 2.52 Å) [PCu₄Zn₄ cube].", "The other values and the later notes are of the crystal, and not of that form.", "Another structure of this formula, one built by analogy with a form of MgCuP, in space group Pnma, lies 31 meV per atom above the crystal.", "No lower state came from starting with parallel spins.", "It has no gap, as the valence and conduction bands overlap, by at least 0.14 eV.", "Its bands, in r²SCAN, touch or overlap only slightly, and that functional can close a real gap."]}, "run_times": {"relaxation_and_ground_state": ["The learned potential PET-MAD, first guess at the structure, which DFT may not use (6 atoms): 10 s on 4 vCPUs (Intel Xeon).", "r²SCAN single point, 9 runs (6 atoms): from 7 s (147 k-points, light settings) to 2.1 min (1,008 k-points) on 4 vCPUs (Intel Xeon), summing to 5.3 min.", "r²SCAN relaxation, 3 runs (6 atoms): from 13 s (480 k-points, 5 steps) to 27 s (405 k-points, 6 steps) on 16 vCPUs (Intel Xeon), summing to 64 s.", "r²SCAN relaxation, 2 runs (6 atoms): 23 s (160 k-points, 4 steps) and 31 s (240 k-points, 5 steps) on 4 vCPUs (Intel Xeon).", "r²SCAN single point with band energies, 2 runs (6 atoms, 500 k-points): 17 s (bands at 637 k-points) and 41 s (bands at 2,154 k-points) on 16 vCPUs (Intel Xeon).", "r²SCAN single point with band energies, 2 runs (6 atoms, 500 k-points): 27 s (bands at 24 k-points) and 29 s (bands at 30 k-points) on 4 vCPUs (Intel Xeon).", "Together these used 62 vCPU-minutes."]}}